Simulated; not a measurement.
{"formula": "ScAu", "space_group": "Pm-3m", "property": "orbital make-up of the electronic states", "method": {"name": "r²SCAN, with Löwdin's projections of the states", "program": "our DFT code", "known_error": "In our tests on 61 crystals, our DFT code and VASP agreed within 0.05 eV on a centre and 1 point on a share nine times in ten, but another choice of orbitals often changes a share by 10 to 60% of itself, and typically moves a centre by 0.1 eV, or by 0.3 for an early metal's d and 0.7 for a metal's p."}, "notes": ["Our DFT code projects the states on free atoms' orbitals, made orthogonal by Löwdin's method, and our own script averages over energy, so counts and shares are approximate.", "A shell's centre is the mean energy of the middle 80% of its filled states, over all its element's atoms, and its marks are the means around their 10% and 90% points. Its count includes its share of the bonds, so a formally empty shell has one too.", "Energies are from the Fermi level, and states are counted down to −12 eV, or −17 for Sc 3d. A shell may have gaps between its marks, so its centre is a mean and needn't be a level. Weight in a distant band can pull a mark far out, and the centre too.", "Densities of states are of both spins, and are converged to about 5%, except beside narrow peaks and in dips. Those at the Fermi level are averaged over about 0.1 eV, so beside a steep edge they take in its tail.", "The rest of the states lies in shells that aren't named, such as most elements' outer s, or in no orbital, as between the atoms. Most metals' empty p shells aren't projected on, so their neighbours' counts and shares take in part of that weight.", "The d shell of Sc is wide enough to take in part of the neighbours' states, so its weight in the filled states and at the Fermi level can be too high.", "These states are calculated without spin–orbit coupling, which would split Au 5d."], "structure": {"cell": {"a": 3.384}, "sites": [["Sc", "1a", 0, 0, 0], ["Au", "1b", 0.5, 0.5, 0.5]], "relaxed_in": "r²SCAN", "starting_structure": "a measured one from the Crystallography Open Database"}, "values": {"filled_shells": {"Sc 3d": {"electrons_per_atom": 1.9, "centre_eV": -2.46, "lower_mark_eV": -5.9, "upper_mark_eV": -0.3}, "Au 5d": {"electrons_per_atom": 9.6, "centre_eV": -5.22, "lower_mark_eV": -6.0, "upper_mark_eV": -4.1}}, "states_at_the_fermi_level_per_eV_per_atom": 0.59, "mean_states_per_eV_per_atom_in_ranges_from_the_fermi_level": {"−1.5 to 0 eV": 0.56, "−0.3 to 0 eV": 0.57, "0 to 0.3 eV": 0.69, "0 to 1.5 eV": 1.15}, "shares_at_the_fermi_level_percent": {"Sc 3d": 63, "Au 5d": 8, "the rest": 29}, "states_at_the_fermi_level_per_eV_per_atom_of_its_element": {"Sc 3d": 0.74, "Au 5d": 0.09}}, "ground_state": {"method": "r²SCAN", "program": "our DFT code", "energy_above_hull_meV_per_atom": 0, "magnetic_order": "none"}, "notes_on_the_results": {"notes": ["Within 1.5 eV of the Fermi level the density of states, per eV and atom and averaged over about 0.1 eV, is highest (1.88) at +0.65 eV. It stays above half of that from +0.33 to +0.83 eV. Within 1.5 eV of the Fermi level it is lowest (0.31) at the lower end of that range."]}, "run_times": {"this_property": ["Our DFT code, r²SCAN single point with density of states (2 atoms, 11×11×11 k-mesh, 19×19×19 k-mesh for the density of states): 7 s on 4 vCPUs (Intel Xeon)."]}}